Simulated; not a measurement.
{"material": "amorphous Al₆₁Mg₃₁Si₈ oxide", "nominal_atomic_percent": {"Al": 25.58, "Mg": 13.0, "O": 58.07, "Si": 3.35}, "how_its_cells_were_made": "The learned potential PET-MAD-S 1.6 cooled 6 melts of about 101 atoms (starting temperature 2900 to 3700 K) at 63 to 82 K/ps, with its pressure corrected to DFT's, to 45% of their starting temperature, and then to 300 K in a few ps. VASP, in r²SCAN+rVV10 without spin, then relaxed each glass's atoms and volume at 0 K. Springs kept the hot anions from pairing. So fast a quench leaves more disorder than a real glass has, and the composition may really crystallise or unmix.", "cell": "Number 4 of 6. One cell's values scatter about the glass's.", "atoms_in_the_cell": {"Al": 26, "Mg": 14, "O": 59, "Si": 3}, "structure": {"method": "A learned potential's quench, last relaxed in r²SCAN+rVV10 by our DFT code.", "cubic_cell_side_angstrom": 10.371, "positions_angstrom": {"Al": [[7.37, 1.97, 5.12], [6.69, 3.2, 1.62], [5.02, 1.87, 6.94], [1.55, 3.01, 9.57], [6.51, 10.21, 3.15], [0.14, 4.5, 1.63], [9.25, 6.58, 9.96], [1.8, 7.59, 9.82], [3.17, 4.83, 0.7], [6.94, 7.91, 9.28], [4.09, 9.3, 3.99], [5.86, 6.0, 0.74], [9.47, 1.81, 0.51], [4.21, 6.57, 8.78], [8.38, 4.5, 6.79], [6.95, 4.7, 9.07], [2.2, 4.46, 3.7], [1.94, 7.49, 2.73], [2.49, 8.35, 7.03], [5.73, 0.37, 9.01], [5.37, 5.64, 3.29], [1.83, 2.93, 6.73], [0.4, 0.54, 8.07], [1.03, 9.63, 1.21], [0.78, 5.69, 7.61], [5.56, 9.0, 6.4]], "Mg": [[1.05, 0.13, 5.41], [3.11, 0.4, 8.33], [8.3, 4.74, 3.73], [7.26, 7.81, 4.4], [9.12, 9.67, 9.82], [7.99, 1.87, 8.24], [4.31, 8.92, 0.86], [4.77, 3.0, 3.72], [10.35, 6.71, 5.07], [3.81, 1.62, 0.9], [10.27, 2.83, 4.73], [9.4, 10.18, 3.2], [8.45, 7.36, 2.13], [3.24, 6.53, 5.15]], "O": [[2.79, 0.15, 4.27], [3.34, 2.15, 7.1], [4.99, 0.04, 7.36], [7.0, 4.59, 0.52], [1.85, 4.89, 1.9], [1.37, 4.05, 8.08], [9.89, 0.28, 1.27], [2.82, 6.02, 9.82], [3.93, 4.87, 4.13], [9.93, 3.89, 3.12], [7.61, 1.15, 3.64], [7.86, 2.15, 0.92], [0.59, 8.67, 2.69], [6.51, 4.14, 3.24], [2.23, 0.57, 1.69], [5.31, 5.29, 9.33], [7.79, 9.04, 2.92], [3.83, 8.47, 5.89], [7.07, 9.69, 9.12], [8.39, 8.02, 0.16], [4.92, 9.9, 2.42], [5.67, 2.29, 5.4], [9.61, 5.91, 1.15], [5.44, 7.58, 10.24], [8.29, 3.74, 8.35], [4.31, 0.19, 9.98], [9.68, 9.57, 5.15], [1.54, 3.84, 5.26], [7.96, 0.91, 6.45], [3.05, 3.24, 0.03], [0.56, 1.21, 3.76], [4.51, 5.36, 1.65], [3.13, 8.1, 8.63], [2.44, 8.09, 1.07], [6.69, 5.02, 6.94], [5.72, 9.57, 4.69], [8.73, 6.59, 4.04], [1.56, 6.94, 6.55], [5.24, 2.32, 1.93], [8.41, 3.41, 5.38], [0.49, 1.72, 6.57], [9.52, 9.59, 7.73], [0.75, 9.09, 9.91], [6.5, 6.68, 2.32], [5.76, 7.52, 7.61], [5.77, 6.56, 5.01], [6.03, 2.03, 8.42], [9.46, 1.19, 9.21], [0.4, 6.59, 9.08], [1.62, 1.37, 9.06], [7.42, 8.7, 6.24], [0.22, 3.21, 0.38], [1.74, 9.89, 7.16], [2.77, 2.66, 3.23], [4.07, 5.86, 6.99], [9.74, 5.53, 6.59], [3.52, 7.74, 3.45], [7.81, 6.31, 8.95], [1.53, 6.23, 3.95]], "Si": [[8.64, 9.76, 6.39], [5.62, 6.16, 6.59], [2.09, 1.19, 3.19]]}}, "density": {"method": "The volume that VASP's r²SCAN+rVV10 gave after the learned potential's quench.", "known_error": "It was 4% from the measured density (root mean square) in 45 oxide glasses and dense films.", "g_per_cm3": 3.08}, "thermal_conductivity": {"method": "Calculated by the harmonic theory of Allen and Feldman, in r²SCAN+rVV10 without spin, by our plane-wave PAW DFT code. That relaxed the cell's atoms again at its volume, to 0.003 eV/Å, and found its force constants by perturbation theory, at 500 eV and Γ. They were interpolated to 4×4×4 wavevectors, with the long-ranged forces of the Born charges. A mode's diffusivity sums its couplings to the others by the heat flux, and we gave that sum's delta function a Gaussian's standard deviation of 1.4 meV, which is four spacings of the lower half of the modes. The modes have Bose–Einstein statistics, and the structure is frozen at every temperature. Anharmonicity, the long free paths of sound waves, any electrons' heat and a film's interfaces are left out.", "known_error": "It usually reads low, and it failed its check on films. For about 55 bulk oxide glasses at room temperature, it gave a median 0.8 of the measured value, and 0.65 to 1.1 for eight in ten. About a quarter of those were measured as diffusivities, which we multiplied by our own heat capacities. For 19 oxide and nitride films the median was 0.8 too, but that range was 0.5 to 1.6, and it predicted the changes between one laboratory's films no better than assuming none. In–Zn and In–Ga–Zn oxides read 0.45 to 0.75, and no oxide of Hf or Zr could be checked. Other temperatures are nearly unchecked, and the cold values can be much lower still, as Si₃N₄'s was at 100 K.", "at_300_k_w_per_m_k": 1.45, "along_x_y_and_z_at_300_k_w_per_m_k": [1.56, 1.33, 1.46], "by_temperature_w_per_m_k": {"100 K": 0.573, "150 K": 0.902, "200 K": 1.15, "250 K": 1.32, "300 K": 1.45, "400 K": 1.6, "500 K": 1.69, "600 K": 1.75}}, "dielectric_response": {"method": "Perturbation theory in r²SCAN+rVV10 by our DFT code, on a shifted 2×2×2 mesh, with the ions' part from the harmonic modes at Γ. One soft mode can dominate that part in a cell.", "known_error": "These weren't themselves checked against measurements. In 356 oxide cells both constants were a median 2% above those of a method in VASP, whose static constant erred by about 25% against measured oxides. That one was 1.6 to 1.8 times too high for five of nine films with much La or Zr, and only 0.4 to 0.6 of the four highest measured constants, those of Nb₂O₅, SrTa₂O₆, LaLuO₃ and a bismuth borate.", "electronic_dielectric_constant": 2.78, "static_dielectric_constant": 8.39, "mean_born_charges_e": {"Al": 2.68, "Mg": 2.02, "O": -1.82, "Si": 3.04}}, "run_times": ["r²SCAN+rVV10 relaxation, perturbation theory with a field and Allen–Feldman sums in our DFT code (102 atoms): 337 s on 16 vCPUs (AMD EPYC)."]}